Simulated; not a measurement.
{"step": "CH2CH* + O* → CH2C* + OH*", "face": "Mo(111)", "about": "Part of a network of reactions for the thermal atomic layer deposition of Mo on itself. The slab was cut from the crystal at rev-vdW-DF2's lattice (a = 3.149 Å), and is 9.7 Å thick, with its lowest 50% of atoms held. In rev-vdW-DF2 its surface energy is 8% above that of the lowest face that was tried, (110). In rev-vdW-DF2's tests of this slab with Cl, CO and an adatom, a finer k-mesh than the energies' moved an energy of adsorption by up to 0.03 eV (1.5%), a wider cell (where the site was the same) by 0.010 eV (0.6%), and more held layers by 0.06 eV (3.7%), where the percentages are of those energies' mean size.", "method": "Plane-wave PAW DFT in our DFT code. rev-vdW-DF2 made the structures and vibrations, from starts that learned potentials proposed, and r²SCAN+rVV10, optB88-vdW and RPBE are single points on those structures. optB88-vdW is close kin to rev-vdW-DF2, so their agreement shows little, and RPBE has no dispersion, so it binds large fragments too weakly. A star marks what is adsorbed. Each fragment is alone in its cell on a clean face, where a film that grows is crowded and rough. Energies are electronic, with no zero-point energy unless they say so. The slab is Mo84, with its lowest 42 atoms held, in a cell of 1.20 nm² by 25 Å, with a dipole correction. Its k-mesh is 2×2 shifted for structures and 3×3 shifted for energies, which are extrapolated from a Gaussian smearing of 0.2 eV. Each energy had a search for lower electronic states. rev-vdW-DF2's also tested for a magnet, and the other methods have spin only where it found one. Wavenumbers are with the slab held still, so by the reduced mass the stretch of a bond to one of its atoms is too low, by up to about half where that atom is much the lighter. Reactants and products are each at their lowest found, and apart, from runs that aren't among those timed here. Atoms count as bonded within 1.22 times the sum of their covalent radii plus 0.1 Å, and hollows of different stacking aren't told apart.", "search": "The learned potential PET-MAD began 18 scans and 40 guesses with the bonds half made, and refined the lowest, which it also tried at 24 other places. Another learned potential climbed from 32 copies of the lowest tops. DFT tried 2 of the lowest paths, and a lower one may exist. Moves between sites and conformers are taken to be faster than the step. One calculator jumped between all these structures, which is the likely cause of any warning on its trajectory's energy.", "known_errors": ["Against 15 barriers of small molecules on Ru, Rh, Ir and NiAl, derived from measurements (three are those of functionals that match molecular beams, one of them RPBE), the mean absolute error was 0.41 eV (46% of the mean size) in rev-vdW-DF2, 0.50 (55%) in r²SCAN+rVV10, 0.35 (39%) in optB88-vdW and 0.16 (18%) in RPBE. On average rev-vdW-DF2 put the 7 from the gas 0.56 eV (77%) too low, the 5 splittings on the surface 0.29 eV (31%) too low and the 3 recombinations 0.28 eV (22%) too high. In rev-vdW-DF2, 29 differences between them of over 0.2 eV (0.87 on average) were 58% off, and 86% had the right sign. So rev-vdW-DF2 missed our pass mark (0.2 eV and 25%, with differences under 50% off and 85% right in sign). RPBE met it. Trends between faces are barely tested. No measured case had a halogen, a precursor or a large ligand, or was on Mo or a silicide.", "A random 162 steps were searched again on PET-MAD alone, about three times as hard and from another seed. In rev-vdW-DF2 its top was over 0.1 eV lower (about 14% of a typical barrier) in 24, and that much higher in 11. Only 10 of the lower ones were converged saddles that lead to the products, and those were at most 0.5 eV lower.", "As a test of the program alone, VASP made r²SCAN+rVV10 single points on the same structures for 1099 steps of smaller fragments without spin. Its barriers differed from our DFT code's by a mean 0.004 eV (0.6% of their mean size), and by at most 0.03."], "outcome": "The top is a saddle that was converged on DFT's forces, with a negative curvature along its mode. DFT relaxations from its two sides gave the structures before and after it. Those could stop at 0.05 eV/Å, so either may be a shelf and no true minimum.", "top_above_the_reactants_eV": {"rev-vdW-DF2": 0.85, "r²SCAN+rVV10": 0.91, "optB88-vdW": 0.94, "RPBE": 0.81, "range": "0.13 eV, 15% of their mean size (0.09 eV without RPBE)"}, "reaction_energy_eV": {"rev-vdW-DF2": 0.14, "r²SCAN+rVV10": 0.15, "optB88-vdW": 0.18, "RPBE": 0.01, "range": "0.17 eV, 142% of their mean size (0.04 eV without RPBE)", "signs": "too near zero to tell"}, "rates": {"about": "By transition-state theory, at kT/h over the highest in free energy of the top and the two sides, with no tunnelling, diffusion or count of equivalent paths. Where two fragments meet, a constant is per site, and is to be multiplied by both coverages. The adsorbate's atoms vibrate harmonically on a rigid slab, with imaginary modes and those under 50 cm⁻¹ raised to that, which understates the entropy of what is loosely bound.", "°C": [200, 300, 400], "forward": {"rev-vdW-DF2_zero_point_change_to_the_top_eV": -0.14, "rev-vdW-DF2_prefactor_over_the_top_at_300_°C_per_s": "9.5e+12", "log10_rate_constant_per_s": {"rev-vdW-DF2": [5.3, 6.7, 7.7], "r²SCAN+rVV10": [4.6, 6.1, 7.2], "optB88-vdW": [4.3, 5.9, 7.0], "RPBE": [5.7, 7.0, 8.0], "range": [1.4, 1.1, 1.0], "range_without_RPBE": [1.0, 0.8, 0.7]}}, "backward": {"rev-vdW-DF2_zero_point_change_to_the_top_eV": -0.15, "rev-vdW-DF2_prefactor_over_the_top_at_300_°C_per_s": "2.7e+12", "log10_rate_constant_per_s": {"rev-vdW-DF2": [6.4, 7.5, 8.2], "r²SCAN+rVV10": [5.8, 7.0, 7.8], "optB88-vdW": [5.8, 7.0, 7.8], "RPBE": [5.4, 6.6, 7.5], "range": [1.0, 0.9, 0.7], "range_without_RPBE": [0.6, 0.5, 0.4]}}}, "in_rev-vdW-DF2": {"apart": {"CH2CH*": "C to 2 Mo (×2); H to 1 Mo", "O*": "O to 4 Mo", "CH2C*": "C to 4 Mo; C to 1 Mo", "OH*": "O to 2 Mo"}, "along_the_path": {"before": {"eV_against_the_top_on_the_structures_mesh": -0.59, "parting_C1–H2_Å": 1.13, "forming_H2–O6_Å": 2.32, "bonded": "C to 3 Mo; C to 1 Mo; O to 2 Mo"}, "top": {"eV_against_the_top_on_the_structures_mesh": 0.0, "parting_C1–H2_Å": 1.37, "forming_H2–O6_Å": 1.32, "bonded": "C to 4 Mo; C to 1 Mo; O to 2 Mo"}, "after": {"eV_against_the_top_on_the_structures_mesh": -0.79, "parting_C1–H2_Å": 2.77, "forming_H2–O6_Å": 0.98, "bonded": "C to 4 Mo; C to 1 Mo; O to 2 Mo"}}, "at_the_top": {"bonds_to_the_slab_Å": {"C1–Mo(s)": [2.18, 2.28, 2.29, 2.29], "C3–Mo(s)": [2.2], "O6–Mo(s)": [2.02, 2.07]}, "own_bonds_Å": {"C1–H2": 1.37, "C1–C3": 1.46, "C3–H4": 1.1, "C3–H5": 1.1}, "bader_charge_e": -1.87, "bader_charges_e": {"C1": -0.94, "H2": 0.36, "C3": -0.26, "H4": 0.03, "H5": 0.02, "O6": -1.08}, "work_function_eV": {"clean": 4.27, "with_it": 4.31}, "d_band_centre_of_the_bonded_atoms_when_clean_eV": -0.16, "largest_move_of_a_slab_atom_Å": 0.13, "wavenumbers_cm-1": "1363i 159 246 290 298 334 415 498 527 581 775 934 981 1091 1174 1384 2943 3011", "structure_Å": "C1 0.00 0.00 0.65; H2 -1.25 -0.51 0.86; C3 0.67 -0.55 1.82; H4 0.17 -1.33 2.41; H5 1.31 0.12 2.42; O6 -2.44 -1.01 1.12; Mo(s) -0.58 -0.79 -1.43; Mo(s) 1.12 1.28 -0.71; Mo(s) -1.41 1.68 0.03; Mo(s) 1.83 -1.27 0.09; Mo(s) -3.26 -0.29 -0.64; Mo(s) -2.30 -2.72 0.06"}}, "run_times": ["a search for a fragment's poses with the learned potential PET-MAD (89 atoms): 166 s on 16 vCPUs (AMD EPYC).", "a search for a step's saddles with the learned potential PET-MAD (90 atoms): 1,284 s on 16 vCPUs (AMD EPYC).", "rev-vdW-DF2 search for a saddle and its ends in our DFT code, with the learned potential PET-MAD choosing the steps (90 atoms): 914 s on 16 vCPUs (AMD EPYC).", "rev-vdW-DF2 relaxation of a slab in our DFT code (84 atoms): 71 s on 16 vCPUs (Intel Xeon).", "rev-vdW-DF2 single point on a slab in our DFT code, with a search for lower electronic states, 3 runs (84 to 90 atoms): 55 to 929 s each on 16 vCPUs (AMD EPYC, Intel Xeon).", "r²SCAN+rVV10 single point on a slab in our DFT code, with a search for lower electronic states, 2 runs (84 to 90 atoms): 183 to 500 s each on 16 vCPUs (AMD EPYC, Intel Xeon).", "optB88-vdW single point on a slab in our DFT code, with a search for lower electronic states, 2 runs (84 to 90 atoms): 81 to 285 s each on 16 vCPUs (Intel Xeon).", "RPBE single point on a slab in our DFT code, with a search for lower electronic states, 2 runs (84 to 90 atoms): 168 s each on 16 vCPUs (Intel Xeon).", "searches for saddles and their ends with a learned potential, and not DFT (90 atoms): 21 s on one shared H100.", "rev-vdW-DF2 force constants of an adsorbate by finite differences in our DFT code (90 atoms): 786 s on 16 vCPUs (AMD EPYC)."]}